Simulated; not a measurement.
{"formula": "In2AlSbSe6", "space_group": "C2/c", "property": "Bader charges", "method": {"name": "r²SCAN+rVV10, with Bader's analysis of the density", "program": "our DFT code", "known_error": "In our tests on over 100 crystals, our DFT code's and VASP's mean charges of an element differed by 0.01 e in the median, and by about 0.3 e at most, in perchlorates, where our DFT code's match a calculation with all the electrons."}, "notes": ["Sites are numbered by element in the order of the structure's list, and are given only where an element's atoms differ by 0.05 e or more.", "A Bader charge is not an oxidation state: in a salt it's usually smaller, and in an alloy it also counts how the atoms share the space.", "Our own script averages the atoms' charges, and gives any maximum of the density on a bond between two like atoms of a non-metal or metalloid to those atoms.", "The values leave out spin–orbit coupling.", "The remaining notes are on the crystal's structure and ground state.", "The gap in r²SCAN+rVV10 is typically 20 to 30% too narrow, by our tests."], "structure": {"cell": {"a": 13.635, "b": 13.638, "c": 7.007, "beta": 112.85}, "sites": [["In", "8f", 0.0867, 0.0935, 0.1236], ["Al", "4e", 0, 0.6721, 0.25], ["Sb", "4e", 0, 0.4201, 0.25], ["Se", "8f", 0.1235, 0.4399, 0.6858], ["Se", "8f", 0.1279, 0.0813, 0.5261], ["Se", "8f", 0.1307, 0.2669, 0.0631]], "relaxed_in": "r²SCAN+rVV10", "starting_structure": "a calculated one from the Alexandria database"}, "values": {"mean_charges_e": {"In": 1.13, "Al": 2.2, "Sb": 1.05, "Se": -0.92}, "charges_of_unlike_sites_e": {"Se1": -0.96, "Se2": -0.77, "Se3": -1.02}, "mean_basin_volumes_Å3": {"In": 20.5, "Al": 6.8, "Sb": 25.3, "Se": 37.3}}, "ground_state": {"method": "r²SCAN+rVV10", "program": "our DFT code", "energy_above_hull_meV_per_atom": 85, "magnetic_order": "none"}, "run_times": {"this_property": ["Our DFT code, r²SCAN+rVV10 single point with Bader charges (20 atoms, 75 k-points): 27 s on 16 vCPUs (AMD EPYC)."]}}